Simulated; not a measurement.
{"formula": "LuNi2B2C", "space_group": "I4/mmm", "property": "the elastic constants, and the bulk, shear and Young's moduli", "method": {"name": "small strains, starting from the crystal as relaxed in r²SCAN+D4", "program": "our DFT code", "run_in": "r²SCAN+D4", "as_run": ["Our DFT code strained the relaxed crystal, in r²SCAN+D4."], "in_general": "The cell is strained slightly along each independent direction, its atoms are relaxed, and the elastic constants are read from the stresses, in the ground state's own method and magnetic order. The moduli are Hill's means for a dense polycrystal at 0 K. They say how a perfect crystal gives at first, and nothing of when it yields or breaks. Our DFT code, VASP or ABINIT gives the forces and stresses, and our own scripts fit the constants to them. Outside our DFT code they also relax the atoms, and they correct VASP's stress for its cutoff."}, "notes": ["Our DFT code strained the relaxed crystal, in r²SCAN+D4."], "structure": {"cell": {"a": 3.428, "c": 10.523}, "sites": [["Lu", "2a", 0, 0, 0], ["Ni", "4d", 0, 0.5, 0.25], ["B", "4e", 0, 0, 0.3588], ["C", "2b", 0, 0, 0.5]], "relaxed_in": "r²SCAN+D4", "starting_structure": "a calculated one from the Materials Project"}, "values": {"bulk_modulus_in_GPa": 208, "shear_modulus_in_GPa": 86, "Young's_modulus_in_GPa": 226}, "notes_on_the_results": {"notes": ["Elastic constants in GPa (atoms relaxed under strains of about 2%, x along a and y in the plane of a and b): C₁₁ = 311, C₁₂ = 178, C₁₃ = 138, C₃₃ = 342, C₄₄ = 62.9, C₆₆ = 161.", "A polycrystal, by Hill's mean: bulk modulus 208 GPa, shear modulus 85.6 GPa, Young's modulus 226 GPa, Poisson's ratio 0.32.", "A scan of these strained cells with the program dftd4 found no sharp step in D4."]}, "run_times": {"this_calculation": ["Our DFT code, r²SCAN+D4 relaxation in a fixed cell for the elastic constants, 5 runs (6 atoms, 20×20×20 k-mesh): from 21 s (1 step) to 2.4 min (4 steps) on 16 vCPUs, summing to 7.2 min.", "dftd4, D4 dispersion coefficients under strain (6 atoms): 1 s on 4 vCPUs (Intel Xeon).", "Together these used 1.9 vCPU-hours."]}}